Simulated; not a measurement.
{"formula": "Li2MgRuO4", "space_group": "P2/m", "property": "Bader charges", "method": {"name": "r²SCAN, with Bader's analysis of the density", "program": "our DFT code", "known_error": "In our tests on over 100 crystals, our DFT code's and VASP's mean charges of an element differed by 0.01 e in the median, and by about 0.3 e at most, in perchlorates, where our DFT code's match a calculation with all the electrons."}, "notes": ["Sites are numbered by element in the order of the structure's list, and are given only where an element's atoms differ by 0.05 e or more.", "A Bader charge is not an oxidation state: in a salt it's usually smaller, and in an alloy it also counts how the atoms share the space.", "Our own script averages the atoms' charges, and gives any maximum of the density on a bond between two like atoms of a non-metal or metalloid to those atoms.", "The remaining notes are on the crystal's structure and ground state.", "r²SCAN can choose the wrong magnetic order, or give one to a crystal that really has none."], "caution": "The crystal's structure or ground state is in some doubt; see the notes after the results.", "structure": {"cell": {"a": 5.048, "b": 3.038, "c": 5.069, "beta": 108.38}, "sites": [["Li", "1a", 0, 0, 0], ["Li", "1f", 0, 0.5, 0.5], ["Mg", "1e", 0.5, 0.5, 0], ["Ru", "1g", 0.5, 0, 0.5], ["O", "2m", 0.2721, 0, 0.7487], ["O", "2n", 0.2679, 0.5, 0.2671]], "relaxed_in": "r²SCAN", "starting_structure": "a calculated one, made by putting other elements into a structure from the Materials Project or the Crystallography Open Database and relaxing it with the learned potential PET-OMat"}, "values": {"mean_charges_e": {"Li": 0.91, "Mg": 1.75, "Ru": 1.76, "O": -1.33}, "charges_of_unlike_sites_e": {"O1": -1.39, "O2": -1.28}, "mean_basin_volumes_Å3": {"Li": 3.0, "Mg": 4.4, "Ru": 10.7, "O": 13.2}}, "ground_state": {"method": "r²SCAN", "program": "our DFT code", "energy_above_hull_meV_per_atom": 16, "magnetic_order": "antiferromagnetic"}, "notes_on_the_results": {"notes": ["The remaining notes are on the crystal's structure and ground state.", "Without a U, the gap in r²SCAN of a compound with moments on an open d shell can be several times too narrow.", "The ground state leaves out spin–orbit coupling, which is strong on Ru, and can change or remove the moments, and with them the order and any gap."]}, "run_times": {"this_property": ["Our DFT code, r²SCAN single point with Bader charges (16 atoms, 264 k-points, spin-polarised): 31 s on 16 vCPUs (Intel Xeon)."]}}